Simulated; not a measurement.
{"formula": "ErMnSi", "space_group": "Pnma", "property": "electric field gradients and quadrupole couplings", "method": {"name": "r²SCAN", "program": "our DFT code", "known_error": "In our tests on 74 crystals, none a known magnet or with a U, 83 quadrupole couplings lay typically 10% from the measured ones, but small ones can be far off, and in four salts with nearly degenerate d orbitals Fe's Mössbauer splittings were mostly 1.6 to 3 times too large."}, "notes": ["The gradients are for atoms at rest. Vzz is the tensor's principal value of largest size. A coupling is the size of eQVzz/h, for the isotope's tabulated quadrupole moment Q (Stone, IAEA, INDC(NDS)-0833, 2021).", "The gradients are those of the magnetic state, whose order, uneven filling of the orbitals or slight distortion can give a site a gradient or an asymmetry that the structure's symmetry forbids. Where it makes a site's atoms differ, the largest is given. An NQR line leaves out the hyperfine field of that order, which would split it.", "In our tests on five metals of lanthanides with 4f in the core, each relaxed in both codes, our DFT code's and VASP's gradients at atoms other than the lanthanide and Pt differed by up to a quarter, and small ones and their asymmetries by more.", "Any hyperfine field from the 4f moments of Er is left out.", "The remaining notes are on the crystal's structure and ground state.", "Er is calculated as trivalent, with its 4f electrons held in the core, so their moment and levels are left out. Its PAW file is pslibrary's, regenerated with an added f projector that was set by agreement with VASP.", "A non-collinear magnetic order, of which none was calculated, may be lower.", "r²SCAN can give a metal moments that are too large, or that the real one lacks, and can choose the wrong order.", "r²SCAN's large moments on Mn made several metals' volumes over 5% too large in our tests."], "caution": "Some of these results are doubtful; see the notes after them.", "structure": {"cell": {"a": 6.892, "b": 4.083, "c": 7.892}, "sites": [["Er", "4c", 0.0188, 0.25, 0.184], ["Mn", "4c", 0.1454, 0.25, 0.563], ["Si", "4c", 0.2777, 0.25, 0.8848]], "relaxed_in": "r²SCAN", "starting_structure": "a calculated one from the Materials Project"}, "values": {"sites": {"Er": {"Vzz_1e21_V_per_m2": null}, "Mn": {"Vzz_1e21_V_per_m2": 1.96, "asymmetry": 0.78, "Vzz_axis": "at 88° to its shortest bond (to Si)", "isotope": "55Mn", "quadrupole_coupling_size_MHz": 15.6, "highest_NQR_line_MHz": 4.29}, "Si": {"Vzz_1e21_V_per_m2": 1.73, "asymmetry": 0.41}}}, "ground_state": {"method": "r²SCAN", "program": "our DFT code", "energy_above_hull_meV_per_atom": 0, "magnetic_order_without_4f_moments": "antiferromagnetic"}, "notes_on_the_results": {"notes": ["In 10²¹ V/m², Vzz comes out as −4.35 (asymmetry 0.34) at Er. That isn't given as a value, since the 4f electrons are frozen as a round shell, which leaves out their own gradient.", "By Löwdin's projections, Mn's d orbitals hold 5.58 electrons, and dxy + dx²−y² − (dxz + dyz)/2 − dz² is +0.10, with z along the axis of Vzz. These counts move charge from anions to cations, so they compare only between sites with like neighbours, and to about 0.03 electron. A positive imbalance makes Vzz more positive, but uneven p orbitals, which aren't counted, often outweigh it.", "At Si, a coarser mesh of k-points may change the gradient by up to a quarter, or by 0.04 × 10²¹ V/m² where it is small.", "The remaining notes are on the crystal's structure and ground state.", "Learned potentials relaxed some other structures of this formula and put them higher, and DFT didn't calculate them, so one may still be lower."]}, "run_times": {"this_property": ["Our DFT code, r²SCAN single point with electric field gradients, 2 runs (12 atoms, spin-polarised): 49 s (400 k-points) and 82 s (840 k-points) on 16 vCPUs (AMD EPYC).", "Our DFT code, r²SCAN single point (12 atoms, 400 k-points, spin-polarised): 55 s on 16 vCPUs (AMD EPYC).", "Together these used 50 vCPU-minutes."]}}